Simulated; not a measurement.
{"formula": "La2Mg3Ni2Zn", "space_group": "Cm", "property": "Bader charges", "method": {"name": "r²SCAN, with Bader's analysis of the density", "program": "our DFT code", "known_error": "In our tests on over 100 crystals, our DFT code's and VASP's mean charges of an element differed by 0.01 e in the median, and by about 0.3 e at most, in perchlorates, where our DFT code's match a calculation with all the electrons."}, "notes": ["Sites are numbered by element in the order of the structure's list, and are given only where an element's atoms differ by 0.05 e or more.", "A Bader charge is not an oxidation state: in a salt it's usually smaller, and in an alloy it also counts how the atoms share the space.", "Our own script averages the atoms' charges, and gives any maximum of the density on a bond between two like atoms of a non-metal or metalloid to those atoms.", "Electrons between the atoms, as in an electride, count as an atom's unless the density has a maximum there."], "values": {"mean_charges_e": {"La": 1.08, "Mg": 1.13, "Ni": -2.22, "Zn": -0.87}, "charges_of_unlike_sites_e": {"Mg1": 1.27, "Mg2": 1.05, "Mg3": 1.08, "Ni1": -2.0, "Ni2": -2.44}, "mean_basin_volumes_Å3": {"La": 25.8, "Mg": 10.3, "Ni": 30.3, "Zn": 23.9}, "electrons_outside_the_atoms_per_formula_unit": 0.24}, "structure": {"cell": {"a": 9.958, "b": 4.24, "c": 8.023, "beta": 89.98}, "sites": [["La", "2a", 0, 0, 0], ["La", "2a", 0.109, 0, 0.477], ["Mg", "2a", 0.3894, 0, 0.2886], ["Mg", "2a", 0.3958, 0, 0.6847], ["Mg", "2a", 0.7094, 0, 0.796], ["Ni", "2a", 0.2653, 0, 0.9965], ["Ni", "2a", 0.8314, 0, 0.4787], ["Zn", "2a", 0.7118, 0, 0.1822]], "relaxed_in": "r²SCAN", "starting_structure": "a calculated one from the Open Quantum Materials Database"}, "ground_state": {"method": "r²SCAN", "program": "our DFT code", "energy_above_hull_meV_per_atom": 6, "magnetic_order": "none"}, "notes_on_the_results": {"notes": ["The density has maxima away from the nuclei, whose 0.24 electrons per formula unit belong to no atom."]}, "run_times": {"this_property": ["Our DFT code, r²SCAN single point with Bader charges (8 atoms, 540 k-points): 21 s on 16 vCPUs (AMD EPYC)."]}}